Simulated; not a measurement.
{"formula": "Li4AlNbO6", "space_group": "C2", "property": "spin–orbit splittings at the band edges", "method": {"name": "r²SCAN with spin–orbit coupling", "program": "dft", "known_error": "In our tests on 11 semiconductors with no atom heavier than tellurium, r²SCAN's split-off energies were typically 5% under the measured ones (in Carrier and Wei, arXiv:cond-mat/0403409), while its gaps are usually too narrow, and its spin splittings have had only one test against measurement (Sakano et al., arXiv:1205.3005)."}, "notes": ["The bands, and so the gap, were made self-consistent with spin–orbit coupling, with no atom moved.", "Coordinates of k are in the reciprocal axes of the conventional cell.", "The remaining notes are on the crystal's structure and ground state.", "In a wide-gap oxide of Ti, V, Nb, Ta, Mo or W, the gap in r²SCAN is typically 0 to 15% below the measured edge of absorption, by our tests."], "values": {"r²SCAN_gap_without_the_coupling_eV": 4.25, "r²SCAN_gap_with_the_coupling_eV": 4.24, "valence_top_at": "near k = (0.28, 0.14, −0.07)", "conduction_bottom_at": "zone-boundary point k = (0, 0, 0.5)", "valence_spin_splitting_meV": 7, "conduction_spin_splitting_meV": 0, "conduction_spin_splitting_coefficient_α_eV_Å": "under 0.05"}, "structure": {"cell": {"a": 5.05, "b": 8.753, "c": 5.076, "beta": 109.28}, "sites": [["Li", "2a", 0, 0, 0], ["Li", "2a", 0, 0.3185, 0], ["Li", "2a", 0, 0.6783, 0], ["Li", "2b", 0, 0.1619, 0.5], ["Al", "2b", 0, 0.8299, 0.5], ["Nb", "2b", 0, 0.4956, 0.5], ["O", "4c", 0.2176, 0.6676, 0.7291], ["O", "4c", 0.2386, 0.839, 0.2745], ["O", "4c", 0.2466, 0.9808, 0.7255]], "relaxed_in": "r²SCAN", "starting_structure": "a calculated one from the Open Quantum Materials Database"}, "ground_state": {"method": "r²SCAN", "program": "dft", "energy_above_hull_meV_per_atom": 33, "magnetic_order": "none"}, "notes_on_the_results": {"notes": ["Without the coupling, neither edge is a threefold level that lies clear of the other bands, so no split-off energy is given.", "Spins at the valence edge: the band's two branches lie 6.7 meV apart. The edge is a valley away from the k-points at which time reversal makes them meet, so it has no linear coefficient. Of such points the band comes nearest to the edge at Γ, 35 meV lower, near which its branches part by 2αk, with α of 0.06 eV Å roughly along [2 0 3], under 0.05 along [0 1 0], and next to nothing at right angles to both.", "Spins at the conduction edge: the band's two branches lie within 1 meV of each other. Near the zone-boundary point k = (0, 0, 0.5) they have no splitting that is linear in k, or one with a coefficient under 0.05 eV Å. The fit gives about 0.032, which is too small to be resolved here."]}, "run_times": {"this_property": ["r²SCAN+SOC single point with band energies (12 atoms, 100 k-points, with a search for the band edges over many further k-points): 22 s on 16 vCPUs (AMD EPYC)."]}}